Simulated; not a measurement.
{"step": "Ru(MeCp)2* → Ru(MeCp)* + (MeCp)*", "covered_by": "CO*, 12 in the cell, or 7.5 a nm²", "abbreviations": {"MeCp": "methylcyclopentadienyl, C6H7"}, "face": "Ru(0001)", "about": "Part of a network of reactions for the thermal atomic layer deposition of Ru on itself. The slab was cut from the crystal at rev-vdW-DF2's lattice (a = 2.711, c = 4.276 Å), and is 6.4 Å thick, with its lowest 50% of atoms held. In rev-vdW-DF2's tests of this slab with Cl, CO and an adatom, a finer k-mesh than the energies' moved an energy of adsorption by up to 0.01 eV (0.5%), a wider cell (where the site was the same) by 0.01 eV (0.6%), and more held layers by 0.07 eV (3.3%), where the percentages are of those energies' mean size.", "method": "Plane-wave PAW DFT in our DFT code. rev-vdW-DF2 made the structures and vibrations, from starts that learned potentials proposed, and r²SCAN+rVV10, optB88-vdW and RPBE are single points on those structures. optB88-vdW is close kin to rev-vdW-DF2, so their agreement shows little. RPBE has no dispersion, so it binds large fragments too weakly, to the slab and to each other. A star marks what is adsorbed. Energies are electronic, with no zero-point energy unless they say so. PET-MAD ran with D3 dispersion. The slab is Ru100, with its lowest 50 atoms held, in a cell of 1.59 nm² by 27.5 Å, with a dipole correction. Its k-mesh is 2×2 shifted for structures and 3×3 shifted for energies, which are extrapolated from a Gaussian smearing of 0.2 eV. Each energy had a search for lower electronic states. rev-vdW-DF2's also tested for a magnet, and the other methods have spin only where it found one. In a bond or a structure the slab's atoms are marked (s) and the layer's (l), and z is from the slab's highest atom under the layer alone. Atoms count as bonded within 1.22 times the sum of their covalent radii plus 0.1 Å, and hollows of different stacking aren't told apart. Wavenumbers are with the slab held still, so by the reduced mass the stretch of a bond to one of its atoms is too low, by up to about half where that atom is much the lighter. The layer is held still too, so the stretch of a heavy atom's bond to one of its light atoms can be several times too low. The layer's copies are spectators, and whatever the equation names is added to them. Every structure has that same count, which stay whole on the slab but are arranged anew, and its energy is taken against the layer alone, as its own search arranged it, which needn't be the lowest way. What is added can squeeze the spectators into the rest of a small cell, which can cost more than on a wide face at this coverage. Only a metal atom that is added, bare or in a complex, may bond to spectators, and not if one of its ligands is their like. Any other bond to one counts as another species, and so as another step. Whether such a layer would form, or last at a process's temperature, isn't tested here. Each reactant and product is at its lowest found, in a cell of its own with the whole layer. But Ru(MeCp)2* was sought by landing the free molecule, so a lower form may lie behind a barrier. A path may pass through such a form, and the values still count from the given one.", "the_layer_alone_in_rev-vdW-DF2": {"copies_by_their_bonds": {"C to 1 Ru": 9, "C to 3 Ru": 3}}, "search": "The learned potential PET-MAD began 32 scans, tried tops in 64 further arrangements of the spectators, and refined the lowest. A further search put DFT's top on the clean face among the spectators. DFT tried only the lowest few paths, and a lower one may exist. Moves between sites, of the spectators too, are taken to be faster than the step.", "known_errors": ["Against 15 barriers of small molecules on Ru, Rh, Ir and NiAl, derived from measurements (three are those of functionals that match molecular beams, one of them RPBE), the mean absolute error was 0.41 eV (46% of the mean size) in rev-vdW-DF2, 0.50 (55%) in r²SCAN+rVV10, 0.35 (39%) in optB88-vdW and 0.16 (18%) in RPBE. On average rev-vdW-DF2 put the 7 from the gas 0.56 eV (77%) too low, the 5 splittings on the surface 0.29 eV (31%) too low and the 3 recombinations 0.28 eV (22%) too high. In rev-vdW-DF2, 29 differences between them of over 0.2 eV (0.87 on average) were 58% off, and 86% had the right sign. So rev-vdW-DF2 missed our pass mark (0.2 eV and 25%, with differences under 50% off and 85% right in sign). RPBE met it. Trends between faces are barely tested. No measured case had a halogen, a precursor or a large ligand, or was on Mo or a silicide.", "In all 26 whole reactions that were checked against tabulated enthalpies (of metal halides, carbonyls and RuO₄), all four methods put the way from the gaseous precursor to the film too far uphill, by a mean 1.6 to 1.9 eV a molecule (47% to 57% of the mean size). Their spread doesn't show this error, and how it's shared among the steps is unknown.", "That check is of clean faces. Among spectators only two values were checked, water's binding among O on Ru and CO's barrier to burning among O on Rh (with 0.44 of a layer, against the measured 0.5), and the mean absolute error was 0.18 eV (20% of the mean size) in rev-vdW-DF2, 0.33 (37%) in r²SCAN+rVV10, 0.18 (21%) in optB88-vdW and 0.27 (30%) in RPBE. These are too few for a pass.", "A lower arrangement may exist. A fragment that is no step's reactant has seldom had such a start.", "Of 161 random states and tops on covered faces, a search twice as long from another seed found one lower by over 0.1 eV for 29 (18%), by 1.12 eV at most, and only a higher one for 25. It found one for 1 of the 2 that had none.", "In 14 random cases with no spin in the narrower cells, VASP's r²SCAN+rVV10 gave the saddles' heights over their two ends within 0.008 eV of this program's on average (1.0% of their mean size), and 0.04 eV at worst."], "outcome": "The top is a saddle that was converged on DFT's forces, with a negative curvature along its mode. DFT relaxations from its two sides gave the structures before and after it. Those could stop at 0.05 eV/Å, so either may be a shelf and no true minimum.", "top_above_the_reactants_eV": {"covered": {"rev-vdW-DF2": 1.46, "r²SCAN+rVV10": 1.41, "optB88-vdW": 1.35, "RPBE": 1.36, "range": "0.11 eV, 8% of their mean size (0.11 eV without RPBE)"}, "clean": {"rev-vdW-DF2": 1.23, "r²SCAN+rVV10": 1.26, "optB88-vdW": 1.27, "RPBE": 1.43}}, "top_above_the_free_molecule_eV": {"covered": {"rev-vdW-DF2": -0.28, "r²SCAN+rVV10": -0.6, "optB88-vdW": -0.2, "RPBE": 3.04, "range": "3.64 eV, 353% of their mean size (0.40 eV without RPBE)", "signs": "differ, but only by RPBE's"}, "clean": {"rev-vdW-DF2": -0.07, "r²SCAN+rVV10": -0.37, "optB88-vdW": 0.0, "RPBE": 1.92}}, "rise_of_the_top_from_the_clean_face_eV": {"rev-vdW-DF2": -0.21, "r²SCAN+rVV10": -0.22, "optB88-vdW": -0.21, "RPBE": 1.12, "range": "1.34 eV, 305% of their mean size (0.01 eV without RPBE)", "signs": "differ, but only by RPBE's"}, "rates": {"about": "By transition-state theory, at kT/h over the highest in free energy of the top and the two sides, with no tunnelling, diffusion or count of equivalent paths. Where two fragments meet, a constant is per site, and is to be multiplied by both coverages. The adsorbate's atoms vibrate harmonically on a rigid slab, with imaginary modes and those under 50 cm⁻¹ raised to that, which understates the entropy of what is loosely bound. They leave out the layer's own vibrations and the entropy of its arrangements. The products apart have no energy here, so no rise to them is counted.", "°C": [200, 300, 400], "forward": {"rev-vdW-DF2_zero_point_change_to_the_top_eV": -0.02, "rev-vdW-DF2_prefactor_over_the_top_at_300_°C_per_s": "3.5e+12", "log10_rate_constant_per_s": {"rev-vdW-DF2": [-2.8, -0.1, 1.8], "r²SCAN+rVV10": [-2.3, 0.3, 2.2], "optB88-vdW": [-1.6, 0.9, 2.6], "RPBE": [-1.7, 0.8, 2.6], "range": [1.2, 1.0, 0.8], "range_without_RPBE": [1.2, 1.0, 0.8]}}, "from_the_gas": {"about": "Of an ideal gas that is trapped at every collision, and then either leaves or takes this step, on 15 sites a nm². It assumes a free way to where the path begins, which may be a ready hole in the layer, so the real chance may be orders of magnitude lower.", "collisions_per_site_and_s_at_10_Pa": [5000.0, 4600.0, 4200.0], "log10_chance_per_collision_if_the_way_in_is_free": {"rev-vdW-DF2": [-2.3, -2.7, -3.0], "r²SCAN+rVV10": [0.0, -0.3, -0.7], "optB88-vdW": [-3.1, -3.4, -3.5], "RPBE": [-37.6, -31.9, -27.8], "range": [37.6, 31.6, 27.1], "range_without_RPBE": [3.1, 3.1, 2.8]}}}, "in_rev-vdW-DF2": {"apart": {"Ru(MeCp)2*": "H to 1 Ru; C to 1 Ru (×4)"}, "along_the_path": {"before": {"eV_against_the_top_on_the_structures_mesh": -1.32, "parting_Ru1–C11_Å": 2.2, "bonded": "C to 1 Ru (×3)"}, "top": {"eV_against_the_top_on_the_structures_mesh": 0.0, "parting_Ru1–C11_Å": 2.15, "bonded": "C to 1 Ru (×5)"}, "after": {"eV_against_the_top_on_the_structures_mesh": -1.24, "parting_Ru1–C11_Å": 4.27, "bonded": "C to 1 Ru (×5); Ru to a spectator's O (×2)"}}, "at_the_top": {"bonds_to_the_slab_Å": {"C6–Ru(s)": [2.31], "C7–Ru(s)": [2.36], "C9–Ru(s)": [2.21], "C11–Ru(s)": [2.47], "C13–Ru(s)": [2.21]}, "own_bonds_Å": {"C2–C6": 1.5, "C6–C7": 1.44, "C7–C9": 1.46, "Ru1–C11": 2.15, "C9–C11": 1.45, "Ru1–C13": 2.42, "C6–C13": 1.49, "C11–C13": 1.48, "Ru1–C19": 2.13, "C15–C19": 1.49, "Ru1–C20": 2.12, "C19–C20": 1.44, "Ru1–C22": 2.13, "C20–C22": 1.44, "Ru1–C24": 2.11, "C22–C24": 1.43, "Ru1–C26": 2.1, "C19–C26": 1.45, "C24–C26": 1.45}, "bader_charge_e": 0.44, "bader_charges_e": {"Ru1": 0.67, "C2": 0.04, "C6": -0.08, "C7": -0.12, "C9": -0.14, "C11": -0.28, "C13": -0.24, "C15": 0.04, "C19": -0.05, "C20": -0.08, "C22": -0.08, "C24": -0.07, "C26": -0.09}, "work_function_eV": {"the_layer_alone": 6.45, "with_it": 4.84}, "wavenumbers_cm-1": "84i 27 41 46 75 77 128 146 151 170 182 199 208 258 308 309 349 391 413 435 453 537 543 560 577 606 613 674 734 789 803 818 831 836 850 857 870 883 904 918 942 958 967 979 1006 1012 1015 1027 1045 1119 1176 1209 1214 1239 1264 1289 1321 1353 1358 1362 1374 1376 1419 1427 1430 1438 1448 2778 2911 2940 3007 3026 3033 3041 3102 3110 3123 3130 3132 3137 3148", "to_the_nearest_spectators_Å": ["H5–O(l) 2.23", "H10–O(l) 2.34", "H10–O(l) 2.46"], "structure_Å": "Ru1 0.00 0.00 4.02; C2 0.93 3.66 2.99; H3 0.54 4.67 2.82; H4 0.77 3.43 4.06; H5 2.00 3.66 2.82; C6 0.20 2.63 2.17; C7 -1.23 2.58 2.13; H8 -1.85 3.36 2.56; C9 -1.68 1.18 2.09; H10 -2.63 0.84 2.50; C11 -0.49 0.35 1.96; H12 -0.54 -0.76 1.99; C13 0.70 1.23 2.05; H14 1.69 0.91 2.42; C15 2.55 1.17 5.64; H16 2.46 2.20 5.27; H17 2.99 1.22 6.65; H18 3.27 0.64 5.00; C19 1.24 0.48 5.69; C20 1.03 -0.95 5.61; H21 1.81 -1.68 5.41; C22 -0.38 -1.23 5.72; H23 -0.84 -2.21 5.64; C24 -1.06 0.03 5.85; H25 -2.14 0.16 5.91; C26 -0.07 1.08 5.83; H27 -0.28 2.15 5.90; Ru(s) -0.39 3.22 0.02; Ru(s) -1.74 0.89 -0.10; Ru(s) 0.95 0.93 -0.12; O(l) 3.80 2.34 2.67; O(l) -4.33 -0.76 2.54; O(l) -4.38 2.56 2.63"}}, "notes": ["On the clean face, the saddle's mode hardly changes the reacting Ru–C distance, so it's mainly another motion, such as a turn, a slide or an approach to the slab.", "In RPBE the reactant lies above the free molecule at this structure, so barriers and rates from that state mean little there."], "doubts": ["The barrier to getting through the layer from the gas has no estimate here, and may be what limits this step."], "run_times": ["a search for a fragment's layers with the learned potential PET-MAD (162 atoms): 6,387 s on 16 vCPUs (Intel Xeon).", "anneals by molecular dynamics, and relaxations with a learned potential, and not DFT (124 atoms): 108 s on one shared H100.", "relaxations with a learned potential, and not DFT (124 atoms): 2 s on one shared H100.", "rev-vdW-DF2 relaxation of a slab in our DFT code, 4 runs (124 atoms): 232 to 694 s each on 16 vCPUs (AMD EPYC).", "rev-vdW-DF2 single point on a slab in our DFT code, with a search for lower electronic states, 3 runs (124 atoms): 91 to 3,045 s each on 16 vCPUs (AMD EPYC, Intel Xeon).", "a search for a fragment's poses with the learned potential PET-MAD (127 atoms): 1,724 s on 16 vCPUs (Intel Xeon).", "a search for a step's saddles with the learned potential PET-MAD, 3 runs (127 to 151 atoms): 2,753 to 6,059 s each on 16 vCPUs (AMD EPYC, Intel Xeon).", "a search for a fragment's poses among spectators with the learned potential PET-MAD (151 atoms): 641 s on 16 vCPUs (Intel Xeon).", "rev-vdW-DF2 search for a saddle and its ends in our DFT code, with the learned potential PET-MAD choosing the steps (151 atoms): 5,023 s on 16 vCPUs (AMD EPYC).", "r²SCAN+rVV10 single point on a slab in our DFT code, with a search for lower electronic states, 2 runs (124 to 151 atoms): 1,275 to 1,832 s each on 16 vCPUs (Intel Xeon).", "optB88-vdW single point on a slab in our DFT code, with a search for lower electronic states, 2 runs (124 to 151 atoms): 215 to 460 s each on 16 vCPUs (Intel Xeon).", "RPBE single point on a slab in our DFT code, with a search for lower electronic states, 2 runs (124 to 151 atoms): 207 to 228 s each on 16 vCPUs (Intel Xeon).", "a run of our DFT code that needed more memory (151 atoms): 493 s on 16 vCPUs (AMD EPYC).", "rev-vdW-DF2 single point on a slab in our DFT code, with a search for lower electronic states (151 atoms): 2,372 s on 32 vCPUs (Intel Xeon).", "rev-vdW-DF2 force constants of an adsorbate by finite differences in our DFT code, 5 runs (151 atoms): 1,637 to 4,135 s each on 16 vCPUs (Intel Xeon)."]}